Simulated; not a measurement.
{"formula": "CoGeTe3", "space_group": "R-3", "property": "spin–orbit splittings at the band edges", "method": {"name": "r²SCAN with spin–orbit coupling", "program": "dft", "known_error": "In our tests on 11 semiconductors with no atom heavier than tellurium, r²SCAN's split-off energies were typically 5% under the measured ones (in Carrier and Wei, arXiv:cond-mat/0403409), while its gaps are usually too narrow, and its spin splittings have had only one test against measurement (Sakano et al., arXiv:1205.3005)."}, "notes": ["The bands, and so the gap, were made self-consistent with spin–orbit coupling, with no atom moved.", "The crystal has an inversion, which with time reversal keeps every level twofold, so no band's spins are split.", "Coordinates of k are in the reciprocal axes of the conventional cell.", "The remaining notes are on the crystal's structure and ground state.", "With spin–orbit coupling a gap in r²SCAN+rVV10 is usually too narrow, so it needn't be nearer the real one than the gap without."], "caution": "Some of these results are doubtful; see the notes after them.", "values": {"r²SCAN_gap_without_the_coupling_eV": 0.3, "r²SCAN_gap_with_the_coupling_eV": 0.1, "valence_top_at": "Γ", "conduction_bottom_at": "near k = (0.19, 0.22, 1.25)", "valence_spin_splitting_meV": 0, "valence_spin_splitting_coefficient_α_eV_Å": 0, "conduction_spin_splitting_meV": 0, "conduction_spin_splitting_coefficient_α_eV_Å": 0}, "structure": {"cell": {"a": 6.674, "c": 19.97}, "sites": [["Co", "6c", 0, 0, 0.1656], ["Ge", "6c", 0, 0, 0.44], ["Te", "18f", 0.0031, 0.3887, 0.4221]], "relaxed_in": "r²SCAN+rVV10", "starting_structure": "a calculated one from the Alexandria database"}, "ground_state": {"method": "r²SCAN+rVV10", "program": "dft", "energy_above_hull_meV_per_atom": 39, "magnetic_order": "none"}, "notes_on_the_results": {"notes": ["In so narrow a gap the coupling may have inverted the bands, which this calculation doesn't check.", "Without the coupling, neither edge is a threefold level that lies clear of the other bands, so no split-off energy is given.", "The remaining notes are on the crystal's structure and ground state.", "In r²SCAN+rVV10, a gap as narrow as this crystal's is often half the real one, or less."]}, "run_times": {"this_property": ["r²SCAN single point, 2 runs (10 atoms): 8 s (50 k-points) and 16 s (196 k-points) on 4 vCPUs (AMD EPYC).", "r²SCAN single point with band energies (10 atoms, 98 k-points, bands at 91 k-points): 15 s on 16 vCPUs (AMD EPYC).", "r²SCAN single point with band energies, 4 runs (10 atoms, 98 k-points): from 11 s (bands at 15 k-points) to 20 s (bands at 30 k-points) on 4 vCPUs (AMD EPYC), summing to 64 s.", "r²SCAN+SOC single point with band energies (10 atoms, 4×4×4 k-mesh, with a search for the band edges over many further k-points): 18 s on 16 vCPUs (AMD EPYC).", "Together these used 15 vCPU-minutes."]}}